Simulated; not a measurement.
{"formula": "KPuBr4", "space_group": "C2/m", "property": "one free layer's structure and bands, and the energy to peel it off the crystal", "method": {"name": "r²SCAN+rVV10, with HSE06 for the gap that is marked so", "program": "dft", "known_error": "Layers with moments or a Hubbard U are all but untested against measurement, and in our tests of r²SCAN+rVV10 on others its exfoliation energies lay within the wide scatter of measurements for three crystals and 35% under the one measurement for a fourth, the gaps of 11 monolayers were on average a fifth narrower than tunnelling spectra give on a substrate (which itself narrows them), and the ionisation energies of three dichalcogenides were within 0.15 eV of the usual values on a substrate, so that with the narrow gaps their affinities came out 0.4 to 0.6 eV too large, while wide-gap BN's ionisation energy was 1.5 eV too small. Those tests were all without HSE06."}, "notes": ["Energies are for each Å² that the layer has in the crystal.", "X lies along the layer's a, and Y along its b.", "The f electrons may fill other orbitals in each run in HSE06 or with spin–orbit coupling, which isn't checked, so those gaps are less sure.", "The layer's other figures leave out spin–orbit coupling.", "The free layer keeps the order of spins that it has within the crystal, and no other was tried.", "The shortest contact between the crystal's layers is Br–Br.", "The layer was relaxed with about 14 Å of vacuum between its images, keeping its symmetry, and wasn't tested for distortions or unstable vibrations. Its cell is converged to about 0.3% by its stress, with any steps made between relaxations in fixed cells.", "The space group and the ground state are the bulk crystal's, as are the sizes of the errors in the later notes, though their warnings about the method hold for the layer too.", "The remaining notes are on the crystal's structure and ground state.", "A partly filled 5f shell has several states in r²SCAN, and a calculation can end in one that is up to 0.1 eV per atom above the lowest, with another gap and another ranking of the magnetic orders.", "r²SCAN puts the filled 5f levels of plutonium too high and the empty ones too low, so the real gap may be much wider than r²SCAN's, as it was by 1.5 to 2 eV in our tests of three dioxides.", "r²SCAN+rVV10 can choose the wrong magnetic order, or give one to a crystal that really has none."], "caution": "Some of these results are doubtful; see the notes after them.", "values": {"exfoliation_energy_meV_per_Å2": 10.0, "exfoliation_energy_meV_per_atom": 62, "layer_band_gap_eV": 0.89, "layer_gap_is_direct": true, "layer_valence_top_at": "X", "layer_conduction_bottom_at": "X", "layer_band_gap_hse06_eV": 3.1, "layer_band_gap_with_spin_orbit_eV": 0.74, "layer_ionisation_energy_eV": 5.99, "layer_electron_affinity_eV": 5.1, "layer_magnetic_order": "ferromagnetic", "layer_net_moment_μB_per_formula_unit": 5.0, "layer_thickness_between_outermost_nuclei_Å": 3.14, "layer_strain_when_freed_percent": {"least": -1.7, "greatest": -1.5}, "layer_spacing_in_the_crystal_Å": 5.75, "shortest_contact_between_layers_Å": 3.7}, "structure": {"free_layer": {"layer_group_in_its_standard_setting": "p2/m11", "cell": {"a": 4.444, "b": 8.167, "gamma": 90.0}, "columns": ["element", "x", "y", "height_Å", "moment_within_its_sphere_μB"], "atoms": [["K", 0.0, 0.0, 0.0, 0.0], ["Pu", 0.5, 0.5, 0.0, 4.79], ["Br", 0.0, 0.3656, -1.571, -0.03], ["Br", 0.5, 0.7877, -1.541, -0.03], ["Br", 0.5, 0.2123, 1.541, -0.03], ["Br", 0.0, 0.6344, 1.571, -0.03]], "relaxed_in": "r²SCAN+rVV10"}, "bulk_crystal": {"cell": {"a": 11.889, "b": 4.52, "c": 8.29, "beta": 104.87}, "sites": [["K", "2a", 0, 0, 0], ["Pu", "2d", 0, 0.5, 0.5], ["Br", "4i", 0.1272, 0, 0.4078], ["Br", "4i", 0.3662, 0, 0.1653]], "relaxed_in": "r²SCAN+rVV10", "starting_structure": "a calculated one from the Alexandria database"}}, "ground_state": {"method": "r²SCAN+rVV10", "program": "dft", "energy_above_hull_meV_per_atom": 71, "magnetic_order": "ferromagnetic", "kind_of_order_is_decided_in_this_method": false}, "notes_on_the_results": {"notes": ["Where the edges lie is less sure than the gap, since other valleys may come close.", "In HSE06, by the DFT code, at the same positions and without spin–orbit coupling, the layer's gap is 3.10 eV. The crystal's gap in HSE06 is 3.04 eV.", "In the DFT code's r²SCAN+rVV10, the layer's gap is 0.74 eV with spin–orbit coupling and 0.89 eV without. The run with the coupling was started with the spins along the layer's normal.", "The layer keeps about the crystal's gap, which suggests that its f electrons fill the same orbitals. If they don't, the exfoliation energy may be far off.", "The remaining notes are on the crystal's structure and ground state.", "The ground state's moments on plutonium are the spins alone, without the orbital moments that spin–orbit coupling brings. The real moments on plutonium, and their order, may be quite different, or they may vanish.", "The magnetic order is undecided, since the lowest states are too close to rank with confidence."]}, "run_times": {"this_property": ["r²SCAN+rVV10 single point, 12 runs (6 atoms, 196 k-points, spin-polarised): 16 to 54 s each on 16 vCPUs, summing to 6.7 min.", "r²SCAN+rVV10 single point, 2 runs (6 atoms, 28 k-points, spin-polarised, cell with vacuum): 2.0 to 2.1 min each on 4 vCPUs (Intel Xeon).", "r²SCAN+rVV10 relaxation in a fixed cell, 4 runs (6 atoms, 28 k-points, spin-polarised, cell with vacuum): from 81 s to 2.2 min (both of those: 4 steps) on 16 vCPUs (Intel Xeon), summing to 7.1 min.", "r²SCAN+rVV10 single point with band energies, 5 runs (6 atoms, spin-polarised, cell with vacuum): from 32 s (28 k-points, bands at 23 k-points) to 83 s (28 k-points, bands at 80 k-points) on 16 vCPUs (Intel Xeon), summing to 5.1 min.", "HSE06 single point with band energies, 2 runs (6 atoms, 18 k-points, bands at 1 k-point, spin-polarised): 7.8 to 16 min each on 32 vCPUs (Intel Xeon).", "HSE06 single point with band energies, 2 runs (6 atoms, 36 k-points, bands at 1 k-point, spin-polarised): 1.8 to 1.9 min each on 16 vCPUs (Intel Xeon).", "PBEsol+U single point, 4 runs (6 atoms, spin-polarised): from 6 s to 20 s (both of those: 6 k-points, cell with vacuum) on 4 vCPUs, summing to 44 s.", "PBEsol+U search for the lowest filling of the orbitals, 2 runs (6 atoms, spin-polarised, light settings): 16 s (15 k-points) and 82 s (6 k-points, cell with vacuum) on 4 vCPUs (Intel Xeon).", "r²SCAN+rVV10+SOC single point with band energies, 2 runs (6 atoms, 24 k-points, cell with vacuum): 2.9 min (bands at 12 k-points) and 10 min (with a search for the band edges over many further k-points) on 16 vCPUs (Intel Xeon).", "Together these used 23 vCPU-hours."]}}